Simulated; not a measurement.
{"series": "Knocking Hf, kicked with all its shared ligands, off fluorinated monoclinic HfO₂(001), with 7.6 bridging F per nm², along the normal, after a modification (O replaced by 2 F)", "what_changes": "the coverage, and with it the site", "about": "These values are gathered from the members' own records, and the series may have further members that aren't given here. A pair of members is compared in the methods that have both. The methods disagree on it if two put it in opposite orders, each by more than any stated margin, and it's otherwise too close to tell if one is within that margin. Signs are counted likewise. A percentage is null where the mean size is within the margin. Agreement between methods doesn't show that they're right.", "quantities": [{"quantity": "the least kick that takes it off, in eV", "methods_and_checks": ["Molecular dynamics in r²SCAN in VASP, on few k-points, with each threshold found to within 3%. Where surfaces are compared, each has one site, chosen for its few bonds to the host, and beside a foreign atom if any is. It needn't be the easiest site. A group's atoms all get the same velocity, and the threshold for a recoil of just one of them could be quite different. A sample was searched again in other functionals. Three thresholds in r²SCAN were checked against electron-beam damage. A threshold's largest part is the energy to free an atom, which was checked by 24 elements' cohesive energies, without zero-point or spin–orbit terms. In r²SCAN those are a mean of 0.36 eV (6%) off, and the differences between elements 0.51 eV (25%), of which 94% have the right sign. The three thresholds meet the marks that were set beforehand, and those differences miss theirs, of 20%. Neither check has a surface of this sort, so it's unchecked."], "members": [{"member": "none: HfF₂ from atom 88, with 6 bonds to Hf and O", "note": "HfF₂O leaves. Its own record lists doubts.", "r²SCAN": 15.2}, {"member": "1 in the cell, or 0.9 per nm²: HfF₄ from atom 90, with 6 bonds to Hf and O", "r²SCAN": 12.1}]}, {"quantity": "the frozen removal energy, in eV", "methods_and_checks": ["In VASP, on few k-points. The energy to take the kicked atoms far away with every atom frozen, theirs and the slab's, as single points on the r²SCAN structure. The slab and the free atoms are each neutral, and each the lowest that a few starting spins led to. The other methods start from r²SCAN's electronic states, and only rVV10 has long-range dispersion. Nothing relaxes, so it's more than a desorption energy. It can't be measured."], "members": [{"member": "none: HfF₂ from atom 88, with 6 bonds to Hf and O", "note": "Its own record lists doubts.", "r²SCAN": 17.64, "r²SCAN+rVV10": 18.12, "PBEsol": 17.31, "RPBE": 14.77, "HSE06": 17.38}, {"member": "1 in the cell, or 0.9 per nm²: HfF₄ from atom 90, with 6 bonds to Hf and O", "r²SCAN": 11.44, "r²SCAN+rVV10": 12.03, "PBEsol": 10.69, "RPBE": 8.46, "HSE06": 11.05}], "agreement": {"margin": 0.1, "all methods": {"on_each_member's_sign": {"agree": 2, "disagree": 0}, "on_each_pair's_order": {"agree": 1, "disagree": 0}}, "r²SCAN+rVV10 against r²SCAN": {"on_each_member's_sign": {"agree": 2, "disagree": 0}, "on_each_pair's_order": {"agree": 1, "disagree": 0}, "mean_difference": 0.535, "mean_absolute_difference_as_percent_of_the_mean_size": 3.7, "mean_absolute_difference_in_changes_between_members_as_percent_of_their_mean_size": 1.8}, "PBEsol against r²SCAN": {"on_each_member's_sign": {"agree": 2, "disagree": 0}, "on_each_pair's_order": {"agree": 1, "disagree": 0}, "mean_difference": -0.54, "mean_absolute_difference_as_percent_of_the_mean_size": 3.7, "mean_absolute_difference_in_changes_between_members_as_percent_of_their_mean_size": 6.8}, "RPBE against r²SCAN": {"on_each_member's_sign": {"agree": 2, "disagree": 0}, "on_each_pair's_order": {"agree": 1, "disagree": 0}, "mean_difference": -2.92, "mean_absolute_difference_as_percent_of_the_mean_size": 20.1, "mean_absolute_difference_in_changes_between_members_as_percent_of_their_mean_size": 1.8}, "HSE06 against r²SCAN": {"on_each_member's_sign": {"agree": 2, "disagree": 0}, "on_each_pair's_order": {"agree": 1, "disagree": 0}, "mean_difference": -0.325, "mean_absolute_difference_as_percent_of_the_mean_size": 2.2, "mean_absolute_difference_in_changes_between_members_as_percent_of_their_mean_size": 2.1}}}]}